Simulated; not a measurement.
{"what": "Modifying a surface, as before an etch: added HCl, on hydroxylated α-Al₂O₃(0001), with 15.3 bridging OH per nm²", "coverage": "4 HCl molecules in the cell, which is 2.9 per nm², or 4/7 for each (1×1) cell of the unreconstructed face", "series": "The coverage changes, through 1, 2, 4, 6 and 8 in the cell.", "method": "Plane-wave PAW DFT in our DFT code, with a smooth cutoff centred on 570 eV, a Γ-centred 2×2 mesh, a dipole correction, and Gaussian smearing of 0.02 eV, extrapolated to zero. Slabs and gases were relaxed in r²SCAN+rVV10. RPBE, rev-vdW-DF2 and HSE06 are single points on the r²SCAN+rVV10 structures and lattice, and of those only rev-vdW-DF2 has dispersion. The cell keeps the untreated lattice, so a modified layer can be strained. Energies have no zero-point, thermal or spin–orbit terms, and none is a barrier. Each slab's energy had a search for lower electronic states, spin-polarised ones included (a lighter one in HSE06). Each gas is the lowest of a few shapes, in each functional's own lowest spin, which needn't be the measured ground state.", "starting_surface": "Al₄₉H₂₁O₈₄, over 137.0 Å². The slab was cut from the bulk crystal, with 4 Al–O₃–Al layers, of which the lowest is held. Each outer Al was replaced by three H. Its back is bare and relaxed.", "search": "Basin hopping with short anneals, on the learned potentials PET-MAD-XS and PET-MAD-S (1.6), which have no spin, tried 6,624 structures, with the added atoms on the surface, in its bonds and beneath it. The lowest structures at a lower coverage (repeated at other sites) and with other added elements were also tried here, first on a learned potential. The surface's own atoms could move, but none was added or lost. A structure didn't count if a molecule had come off (but for a hydride that hydrogen bonds hold), if two like added atoms had bonded, if one lay among the held atoms, or if it stood over 6 Å above the starting top. DFT calculated 16 of them and relaxed 14, with PET-MAD-S choosing the optimiser's steps. The lowest in this cell needn't be the real surface's form, nor one that it can reach.", "known_errors": "This surface's values haven't been checked against measurements. On elemental metals, r²SCAN+rVV10 overbound 14 measured adatoms by a mean 12% of their bonds (0.41 eV), and RPBE erred by 5%. Against nine measured enthalpies of reactions among main-group gases, the bare electronic energies were off by a mean 2% (0.16 eV) in r²SCAN+rVV10, 8% in RPBE, 5% in rev-vdW-DF2 and 2% in HSE06. Against four of tungsten's fluorides, which also lack spin–orbit coupling, r²SCAN+rVV10 overbound by a mean 7% (0.9 eV). Removal energies haven't been checked against measurements, and aren't etch rates. They can jump by several eV between coverages, with how well the hole heals. Of about 1,600 whose remaining atoms another calculation also reached, a fifth were over 10% lower with the rest in its lowest known form. RPBE's removal energies can be far below the others'. In one test each on Si, TiN and HfO₂, relaxing the slabs in RPBE at its own volume raised them by 1, 5 and 19% (up to 0.65 eV), which closed under a fifth of that difference. A second search, twice as hard and from another seed, ended over 0.05 eV a cell above or below the first in 3 of 78 plain overlayers, and in 33 of 76 rebuilt layers. Those 33 differed by a median 3% of the mean reaction energy (0.04 eV), and four by over 10%. On the same structures and one k-point, VASP differed from our DFT code by a mean 0.7% in both 173 reaction energies (0.01 eV) and 100 removal energies (0.03 eV).", "lowest_structure_in_r²SCAN+rVV10": "The added atoms lie on the surface, and break none of its back bonds. Still whole: 1 of the 4 HCl. Formed, and still on the surface: 3 H₂O (3 bonded to an atom of the surface).", "reaction_energies_eV (negative is downhill)": [{"reaction": "HCl(g) → HCl(surface, split or whole)", "mean_from_the_starting_surface": {"r²SCAN+rVV10": -0.79, "RPBE": -0.31, "rev-vdW-DF2": -0.75, "HSE06": -0.55}, "methods_on_its_sign": "they agree", "mean_from_2_to_4_in_the_cell": {"r²SCAN+rVV10": -0.65, "RPBE": -0.2, "rev-vdW-DF2": -0.62, "HSE06": -0.4}}], "taking_off_an_atom": {"about": "The energy to take one atom of the surface into the gas, alone or with ligands from within 5 Å. PET-MAD-S ranked up to 12 unlike atoms that have enough within that reach, mostly with only their own and the nearest others, and DFT relaxed what the easiest of those left behind. That had no further search, so each value is an upper bound on its reaction's energy in this cell. A lone atom was taken from a modified site. Bonds and moves are net changes, since a like atom can drop into the hole. Only these products were tried.", "from_this_surface": [{"leaves_as": "H₂O(g)", "its_unpaired_electrons_in_r²SCAN+rVV10": 0, "energy_eV": {"r²SCAN+rVV10": 1.36, "RPBE": 0.77, "rev-vdW-DF2": 1.28, "HSE06": 1.06}, "methods_on_the_sign": "they agree", "bonds_cut": {"Al–O": 2, "Cl–H": 1}, "net_bonds_gained_by_the_rest": {"Al–Cl": 1, "O–H": -1}, "its_ligands": "It had 2 of its 2 ligands already.", "atoms_tried": 12, "largest_move_of_the_rest_Å": 2.03}, {"leaves_as": "AlCl₃(g)", "its_unpaired_electrons_in_r²SCAN+rVV10": 0, "energy_eV": {"r²SCAN+rVV10": 4.1, "RPBE": 2.42, "rev-vdW-DF2": 3.81, "HSE06": 3.34}, "methods_on_the_sign": "they agree", "bonds_cut": {"Al–O": 6, "Cl–H": 2}, "net_bonds_gained_by_the_rest": {"O–H": 1}, "its_ligands": "It had none of its 3 ligands, and took 3 from other atoms.", "atoms_tried": 1, "largest_move_of_the_rest_Å": 3.6}]}, "the_modified_layer": {"about": "All in r²SCAN+rVV10, as means over each group. For the surface's own atoms, two numbers are the values before and after the modification. Bonds are judged by distance. A back bond joins two of the starting surface's atoms, other than H and terminal groups, and counts as broken once it's 25% longer or another atom has gone into it. ICOHP (more negative for a stronger covalent bond, and not a bond energy) and the bond order ICOBI come from our DFT code's own, still provisional projection, and compare only between bonds of the same elements. Bader's charges are left out where their basins are in doubt. Löwdin's depend on the projection, and show only trends.", "added_atoms": [{"atoms": "3 Cl, bonded to 1 H", "height_over_those_Å": 0.96, "Bader_charge_e": -0.6, "Löwdin_charge_e": -0.39, "Cl–H": {"length_Å": 1.542, "range_Å": [1.35, 1.65], "ICOHP_eV": -4.77, "ICOBI": 0.52}}, {"atoms": "1 Cl, held by hydrogen bonds alone", "Bader_charge_e": -0.68, "Löwdin_charge_e": -0.47}, {"atoms": "2 H, bonded to 1 Cl and 1 O", "height_over_those_Å": -0.19, "Bader_charge_e": 0.57, "Löwdin_charge_e": 0.31, "H–O": {"length_Å": 1.129, "ICOHP_eV": -5.95, "ICOBI": 0.48}, "H–Cl": {"length_Å": 1.64, "ICOHP_eV": -3.71, "ICOBI": 0.4}}, {"atoms": "1 H, bonded to 1 O", "height_over_those_Å": 0.99, "Bader_charge_e": 0.61, "Löwdin_charge_e": 0.34, "H–O": {"length_Å": 1.051, "ICOHP_eV": -7.36, "ICOBI": 0.58}}, {"atoms": "1 H, bonded to 1 Cl", "height_over_those_Å": -0.02, "Bader_charge_e": 0.39, "Löwdin_charge_e": 0.24, "H–Cl": {"length_Å": 1.347, "ICOHP_eV": -6.89, "ICOBI": 0.76}}], "lowest_and_highest_added_atom_over_the_starting_top_Å": [0.15, 2.09], "mean_distance_to_the_nearest_like_added_atom_Å": {"Cl": 3.99, "H": 3.52}, "the_surface's_atoms": [{"atoms": "3 O, bonded to 1 H of the added atoms", "rise_Å": 0.01, "Bader_charge_e": [-1.5, -1.42], "change_of_Löwdin_charge_e": 0.16, "back_bonds_an_atom": {"before": 2.0, "kept": 2.0}, "kept_back_bonds": {"to": "Al", "length_Å": [1.871, 1.975], "ICOHP_eV": [-5.18, -3.97], "ICOBI": [0.432, 0.319]}}], "broken_back_bonds_in_the_cell": 0, "held_by_hydrogen_bonds_alone": {"HCl": 1, "Cl⁻": 1}}, "levels_eV": {"about": "The edges are the highest filled and lowest empty levels on the mesh, from the vacuum over the top face. The whole slab's are often states of its untreated back, so the upper half's take only levels with a third or more of their weight above about the starting slab's middle, and can jump by 1 eV or more as a level crosses that share. They are a thin slab's, which may be surface states, and aren't the bulk's ionisation energy or electron affinity.", "edges": {"r²SCAN+rVV10": {"before": {"whole_slab": [-5.57, -0.57], "upper_half": [-5.71, -0.57]}, "after": {"whole_slab": [-7.83, -2.73], "upper_half": [-7.83, -1.94]}}, "HSE06": {"before": {"whole_slab": [-6.32, -0.63], "upper_half": [-6.5, -0.63]}, "after": {"whole_slab": [-8.46, -2.73], "upper_half": [-8.46, -1.9]}}}, "rise_of_the_vacuum_level_over_the_held_atoms'_potential": {"r²SCAN+rVV10": 2.63, "RPBE": 2.61, "rev-vdW-DF2": 2.53, "HSE06": 2.7}}, "other_structures": {"others_that_r²SCAN+rVV10_relaxed_to_within_0.01_to_0.2_eV_a_cell": 7, "some_with_other_sites_or_bonds (which needn't be the next lowest)": [{"r²SCAN+rVV10_energy_above_this_one_eV_a_cell": 0.01, "added_atoms": "3 H bonded to 1 O; 2 Cl bonded to 1 H; 2 Cl held by hydrogen bonds alone; 1 H bonded to 1 Cl. Broken bonds of the surface's own: 0."}, {"r²SCAN+rVV10_energy_above_this_one_eV_a_cell": 0.2, "added_atoms": "2 Cl bonded to 1 H; 2 Cl held by hydrogen bonds alone; 2 H bonded to 1 Cl; 2 H bonded to 1 O. Broken bonds of the surface's own: 3. New ones: 3."}]}, "structure": {"about": "Relaxed in r²SCAN+rVV10, in Cartesian Å, and without its 70 deepest atoms.", "cell": [[12.576, 0.0, 0.0], [-6.288, 10.891, 0.0], [0.0, 0.0, 27.0]], "added": ["Cl -3.57 7.09 11.56", "H 7.73 7.53 11.54", "Cl 5.89 8.19 11.23", "Cl 6.64 3.31 11.13", "Cl 2.07 4.93 11.12", "H 2.87 4.70 9.70", "H 7.38 3.13 9.69", "H 6.56 7.85 9.62"], "others": ["H 6.20 4.87 9.51", "H -4.62 10.61 9.51", "H 1.67 6.41 9.51", "H -0.12 9.03 9.50", "H 2.74 1.80 9.50", "H 5.31 9.55 9.50", "H 4.39 7.53 9.50", "H 8.86 5.94 9.50", "H -2.82 8.00 9.50", "H 7.21 0.24 9.50", "H 5.33 2.83 9.49", "H 9.80 1.25 9.49", "H -1.74 3.33 9.49", "H 0.82 4.41 9.49", "H 0.32 2.16 8.68", "H 4.82 0.59 8.68", "H -0.57 6.83 8.67", "H 3.02 9.93 8.66", "O 3.28 4.67 8.65", "O 6.91 7.79 8.63", "H 4.04 5.30 8.63", "O 7.77 3.12 8.63", "O -0.42 1.54 8.62", "O -2.22 10.87 8.62", "O 2.27 9.31 8.62", "H 8.54 3.74 8.61", "O 2.46 2.02 8.61", "O -1.32 6.21 8.61", "O -2.05 3.56 8.60", "O 6.94 0.46 8.60", "H 7.73 8.36 8.59", "O 6.05 5.11 8.58", "O -4.76 10.44 8.58", "O -0.28 8.88 8.57", "O -2.99 8.23 8.57", "O 1.56 6.64 8.57", "O 5.16 9.75 8.57", "O 8.72 5.74 8.56", "O 9.62 1.09 8.56", "O 4.27 7.33 8.56", "O 5.15 2.67 8.54", "O 0.65 4.22 8.54", "Al 2.68 7.78 7.75", "Al 12.56 0.02 7.74", "Al -1.82 9.35 7.74", "Al -0.91 4.68 7.74", "Al 3.60 3.08 7.71", "Al 7.20 6.17 7.70", "Al 8.10 1.52 7.69", "Al 2.70 0.51 7.42", "Al 0.90 9.83 7.41", "Al -2.68 6.73 7.41", "Al 10.80 2.07 7.41", "Al 6.26 3.63 7.36", "Al 1.75 5.20 7.36", "Al 5.35 8.32 7.34", "O 5.81 6.71 6.48", "O 2.22 3.60 6.48", "O 9.20 2.51 6.48", "O 6.71 2.04 6.47", "O 8.29 7.17 6.47", "O 1.12 0.96 6.47", "O 2.97 6.33 6.47", "O -0.68 10.29 6.47", "O 6.57 9.44 6.47", "O -3.19 9.81 6.46", "O -1.53 7.90 6.46", "O 4.69 4.08 6.46", "O -2.29 5.14 6.46", "O 1.31 8.25 6.46", "O 11.19 0.47 6.46", "O -0.62 3.23 6.46", "O 7.46 4.76 6.46", "O 3.87 1.67 6.46", "O 8.36 0.11 6.46", "O 3.80 8.74 6.45", "O 0.20 5.63 6.44", "Al 0.90 2.59 5.62", "Al 5.39 1.03 5.62", "Al -0.01 7.27 5.61", "Al -4.48 8.82 5.61", "Al 3.59 10.38 5.61", "Al 8.99 4.14 5.61", "Al 4.49 5.72 5.61"]}, "beyond_DFT": {"method": "The RPA is exact exchange and the random-phase approximation's correlation on PBEsol's orbitals, in our DFT code, as single points without spin on the r²SCAN+rVV10 structures, and rSE adds renormalised single excitations. The slabs have one shifted k-point, or 2×2 where that needed a large correction, and 10 Å or more of vacuum, and the response a cutoff of 200 eV, with our DFT code's own corrections for the mesh and that cutoff. A 2×2 mesh moved three such energies by at most 2%, and six with large corrections by 1 to 22% (about 0.02 eV at most). 400 eV moved three on Si(100) by about 1%. These values haven't been checked against measurements.", "k_mesh": "1×1", "reaction": "HCl(g) → HCl(surface, split or whole)", "mean_from_the_starting_surface_eV": {"RPA": -0.5, "RPA+rSE": -0.6}}, "run_times": ["r²SCAN+rVV10 relaxation of the starting surface in our DFT code, with other functionals' single points (154 atoms): 401 s on 16 vCPUs (AMD EPYC).", "r²SCAN+rVV10 relaxations of a gas in our DFT code, with other functionals' single points, 3 runs (2 to 4 atoms): 64 to 800 s each on 8 vCPUs (AMD EPYC).", "relaxations with the treatment undone, on the learned potential PET-MAD-S (1.6): 39 s on 16 vCPUs (AMD EPYC).", "HSE06 single points in our DFT code, from r²SCAN+rVV10's states, 2 runs (154 to 162 atoms): 37 to 92 s each on one H100.", "basin hopping on the learned potentials PET-MAD-XS and PET-MAD-S (1.6), 2 runs (162 atoms): 6,096 to 7,121 s each on 16 vCPUs (AMD EPYC).", "r²SCAN+rVV10 relaxations of a coverage's candidates in our DFT code, with other functionals' single points (162 atoms): 2,824 s on 16 vCPUs (AMD EPYC).", "relaxations with a learned potential, and not DFT, 3 runs (162 atoms): 2 s each on one shared H100.", "r²SCAN+rVV10 relaxations of the surfaces that products leave behind, in our DFT code, with other functionals' single points, 2 runs (158 to 159 atoms): 833 to 963 s each on 16 vCPUs (AMD EPYC).", "the RPA on PBEsol's orbitals, in our DFT code, 2 runs (2 to 162 atoms): 12 to 53 s each on one H100.", "the RPA on PBEsol's orbitals, in our DFT code (154 atoms): 57 s on one H200."]}